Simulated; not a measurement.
{"formula": "NaYSiS4", "space_group": "P2_1/m", "property": "relaxed structure and formation energy", "method": {"name": "r²SCAN", "program": "dft", "known_error": "On compounds other than oxides and halides in our tests, it missed measured formation enthalpies by 0.06 eV per atom and volumes by 1.6% on average. Its competing phases and elements may have used any of our builds. Put on one zero, their energies agreed within 0.13 meV per atom in nine of ten, but about one magnetic run in fifty ended in another state."}, "notes": ["A learned potential took the relaxation's first steps, and DFT finished it. No distortion of lower symmetry was looked for, except any that an order of spins or orbitals brings, so the crystal may be unstable against one.", "The hull is built from a list of measured and predicted phases of these elements, in the same method. Most of those were relaxed by a learned potential and then loosely by DFT, which in a few left the potential's cell as it was.", "In our tests the cohesive energies of 22 transition metals missed by 0.4 eV per atom on average, and a compound carries its elements' errors in proportion.", "A label such as S1 counts that element's sites, in the structure's order.", "The gap in r²SCAN is typically 20 to 30% too narrow, by our tests."], "structure": {"cell": {"a": 6.378, "b": 6.563, "c": 7.853, "beta": 106.08}, "sites": [["Na", "2e", 0.2455, 0.25, 0.437], ["Y", "2e", 0.2751, 0.25, 0.9453], ["Si", "2e", 0.7355, 0.25, 0.8128], ["S", "2e", 0.9205, 0.25, 0.0819], ["S", "2e", 0.9367, 0.25, 0.6439], ["S", "4f", 0.4878, 0.5012, 0.232]], "relaxed_in": "r²SCAN", "before_relaxation": {"source": "a calculated one from the Alexandria database", "space_group": "P2_1/m", "cell": {"a": 6.403, "b": 6.586, "c": 7.964, "beta": 105.71}, "sites": [["Na", "2e", 0.2461, 0.25, 0.437], ["Y", "2e", 0.2755, 0.25, 0.946], ["Si", "2e", 0.737, 0.25, 0.8152], ["S", "2e", 0.92, 0.25, 0.0813], ["S", "2e", 0.9398, 0.25, 0.6478], ["S", "4f", 0.4867, 0.5009, 0.2294]]}}, "values": {"formation_energy_eV_per_atom": -1.552, "energy_above_hull_meV_per_atom": 11, "cohesive_energy_eV_per_atom": 4.65, "band_gap_eV": 2.78, "gap_is_direct": false, "least_direct_gap_eV": 2.97, "density_g_per_cm3": 2.82, "volume_Å3_per_atom": 22.56, "magnetic_order": "none", "dimensions_of_bonding": 3, "is_polar": false, "nearest_neighbours_Å": {"Si–S": 2.09, "Y–S": 2.73, "Na–S": 2.88}, "neighbours": {"Na": "8 S at 2.88 to 3.48 Å", "Y": "8 S (6 at 2.73 to 2.84 and 2 at 3.50 Å) and 2 Si at 3.31 and 3.38 Å [1 more S at 3.96 Å]", "Si": "4 S (1 at 2.09, 1 at 2.12 and 2 at 2.13 Å) [SiS₄ tetrahedron, angles 100 to 113°]", "S1": "1 Si at 2.12 Å, 3 Y (1 at 2.76 and 2 at 3.50 Å) and 1 Na at 2.98 Å", "S2": "1 Si at 2.09 Å, 1 Y at 2.73 Å and 3 Na (1 at 2.88 and 2 at 3.48 Å)", "S3": "1 Si at 2.13 Å, 2 Y at 2.82 and 2.84 Å and 2 Na at 3.01 and 3.14 Å"}, "shortest_distances_of_other_pairs_Å": {"Na–Si": 3.66, "Na–Y": 3.92}, "lowest_mixture_of_other_formulas": [{"formula": "NaYS2", "space_group": "R-3m", "share_of_atoms": 0.571, "formation_energy_eV_per_atom": -2.146, "structure_is_from": "the Materials Project"}, {"formula": "SiS2", "space_group": "Ibam", "share_of_atoms": 0.429, "formation_energy_eV_per_atom": -0.759, "structure_is_from": "the Materials Project"}], "energy_above_that_mixture_meV_per_atom": 0}, "notes_on_the_results": {"notes": ["Through its 8 S, Na shares faces with 2 Y, edges with 4 Na, 2 Y and 3 Si, and corners with 2 Na, 4 Y and 2 Si. Through its 8 S, Y shares faces with 2 Na, edges with 2 Na, 4 Y and 4 Si, and corners with 4 Na and 2 Y. Through its 4 S, Si shares edges with 3 Na and 4 Y, and corners with 2 Na.", "The formation energy is relative to bcc Na, hcp Y (ferromagnetic in r²SCAN, unlike the real metal; the moments lower that metal by about 40 meV per Y atom), diamond Si and orthorhombic S₈.", "The crystal lies 11 meV per atom above another structure of this formula, one built by analogy with a form of KYSiS₄, in space group P2_1. That structure has a formation energy of −1.563 eV per atom and 22.7 Å³ per atom, and is listed with 14 atoms in its primitive cell. On its own mesh of k-points, that structure's gap is 3.2 eV in r²SCAN.", "No moments survive from a start with parallel spins.", "The band gap is indirect, from Γ to the zone-boundary point k = (0.5, 0, 0). The least direct gap lies at a point near k = (0.45, 0, −0.25). Here k is in the reciprocal axes of the conventional cell."]}, "run_times": {"relaxation_and_ground_state": ["The learned potential PET-MAD, first guess at the structure, which DFT may not use (14 atoms): 11 s on 4 vCPUs (Intel Xeon).", "r²SCAN single point, 2 runs (14 atoms): 16 s (30 k-points, spin-polarised) and 21 s (120 k-points) on 4 vCPUs (Intel Xeon).", "r²SCAN relaxation (14 atoms, 30 k-points, 6 steps): 8 s on 16 vCPUs (Intel Xeon).", "r²SCAN single point with band energies (14 atoms, 30 k-points, bands at 76 k-points): 15 s on 16 vCPUs (Intel Xeon).", "r²SCAN single point with band energies (14 atoms, 30 k-points, bands at 21 k-points): 24 s on 4 vCPUs (Intel Xeon).", "Together these used 11 vCPU-minutes."]}}